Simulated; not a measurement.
{"formula": "La6RuIr2Pt", "space_group": "R3", "property": "Mössbauer parameters", "of": {"nucleus": "99Ru"}, "method": {"name": "r²SCAN", "program": "dft", "known_error": "In our tests its isomer shifts missed 11 measured ones by 0.06 mm/s on average, of a range of 1.9."}, "notes": ["The parameters are for atoms at rest. Velocities are for the γ ray of 89.4 keV. The coupling is eQVzz, for the excited level's tabulated quadrupole moment Q of +231 mb (Stone, IAEA, INDC(NDS)-0833, 2021).", "The isomer shift is against Ru metal, from the density at the nucleus by a straight line that is fitted to the measured shifts of 11 sites. Four of those are complex ions, which we calculated in salts of our own choice. We haven't compared this nucleus's calculated couplings with measured ones.", "Spin–orbit coupling is left out, which can move the gradients at and beside Ir and Pt. In our tests it moved some heavy elements' by next to nothing, and Bi's in Bi₂Se₃ by over half."], "structure": {"cell": {"a": 7.246, "c": 19.83}, "sites": [["La", "9b", 0.004, 0.6588, 0], ["La", "9b", 0.0049, 0.3349, 0.1632], ["Ru", "3a", 0, 0, 0.4127], ["Ir", "3a", 0, 0, 0.248], ["Ir", "3a", 0, 0, 0.7501], ["Pt", "3a", 0, 0, 0.9154]], "relaxed_in": "r²SCAN", "starting_structure": "a calculated one from the Alexandria database"}, "values": {"sites": {"Ru": {"isomer_shift_mm_per_s": 0.19, "quadrupole_coupling_mm_per_s": -0.35, "Vzz_1e21_V_per_m2": -4.54, "asymmetry": 0, "Vzz_axis": "along c"}}}, "ground_state": {"method": "r²SCAN", "program": "dft", "energy_above_hull_meV_per_atom": 46, "magnetic_order": "none"}, "notes_on_the_results": {"notes": ["By Löwdin's projections, Ru's d orbitals hold 7.61 electrons, and dxy + dx²−y² − (dxz + dyz)/2 − dz² is +0.05, with z along the axis of Vzz. These counts move charge from anions to cations, so they compare only between sites with like neighbours, and to about 0.03 electron. A positive imbalance makes Vzz more positive, but uneven p orbitals, which aren't counted, often outweigh it."]}, "run_times": {"this_property": ["r²SCAN single point with electric field gradients, 2 runs (10 atoms): 33 s (9×9×9 k-mesh) and 82 s (12×12×12 k-mesh) on 16 vCPUs (AMD EPYC).", "r²SCAN single point (10 atoms, 7×7×7 k-mesh): 23 s on 16 vCPUs (AMD EPYC).", "Together these used 37 vCPU-minutes."]}}